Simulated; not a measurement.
{"formula": "MgIn2SnBr6", "space_group": "R3", "property": "effective masses", "method": {"name": "r²SCAN+rVV10 without spin–orbit coupling or phonons, as the bare bands' conductivity masses, averaged over each edge's carriers at 300 K", "program": "The DFT code and BoltzTraP2 26.3.1", "known_error": "In our tests against HSE06 with spin–orbit coupling, r²SCAN's mean masses were 8% off for the electrons of 12 semiconductors and 13% off for the holes of nine, which were mostly too light."}, "notes": ["A carrier's mass is the harmonic mean over directions.", "The distance to the next band is the least at one k-point, among the states within 0.1 eV of the edge.", "Spin–orbit coupling on its heavy atoms can change the masses markedly.", "Coordinates of k are in the reciprocal axes of the conventional cell.", "The remaining notes are on the crystal's structure and ground state.", "The gap of a halide in r²SCAN+rVV10 is typically 25 to 35% too narrow, by our tests."], "structure": {"cell": {"a": 7.79, "c": 18.38}, "sites": [["Mg", "3a", 0, 0, 0], ["In", "3a", 0, 0, 0.228], ["In", "3a", 0, 0, 0.7288], ["Sn", "3a", 0, 0, 0.4993], ["Br", "9b", 0.0311, 0.6014, 0.7543], ["Br", "9b", 0.0929, 0.3474, 0.5903]], "relaxed_in": "r²SCAN+rVV10", "starting_structure": "a calculated one from the Alexandria database"}, "values": {"electron_mass_mₑ": 0.62, "electron_masses_by_direction_mₑ": {"in the ab plane": 0.67, "along c": 0.55}, "electron_density_of_states_mass_mₑ": 1.4, "effective_density_of_conduction_states_at_300_K_per_cm3": 4.1e+19, "conduction_bottom_at": "zone-boundary point k = (0.5, 0, 0.5)", "distance_to_the_next_conduction_band_eV": 0.52, "hole_mass_mₑ": 1.9, "hole_masses_by_direction_mₑ": {"in the ab plane": 1.7, "along c": 2.5}, "hole_density_of_states_mass_mₑ": 6.2, "effective_density_of_valence_states_at_300_K_per_cm3": 3.9e+20, "valence_top_at": "near k = (0.07, 0.54, 0.18)", "distance_to_the_next_valence_band_eV": 0.02}, "ground_state": {"method": "r²SCAN+rVV10", "program": "dft", "energy_above_hull_meV_per_atom": 70, "magnetic_order": "none"}, "run_times": {"this_property": ["r²SCAN+rVV10 single point with band energies, 2 runs (10 atoms, 3×3×3 k-mesh): 6 s (bands at 1 k-point) and 20 s (bands at 30 k-points) on 4 vCPUs (Intel Xeon).", "r²SCAN+rVV10 single point with band energies, 4 runs (10 atoms, 3×3×3 k-mesh): from 12 s (bands at 224 k-points) to 37 s (bands at 320 k-points) on 16 vCPUs (Intel Xeon), summing to 94 s.", "BoltzTraP2, band interpolation and Boltzmann transport (10 atoms, 4 bands, 494 irreducible k-points): 3 s on 4 vCPUs (AMD EPYC).", "Together these used 27 vCPU-minutes."]}}